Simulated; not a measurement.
{"formula": "K2GeTeO6", "space_group": "R3", "property": "electric field gradients and quadrupole couplings", "method": {"name": "r²SCAN", "program": "dft", "known_error": "In our tests on 74 crystals, 83 quadrupole couplings of various elements lay typically 10% from the measured ones, and within 25% four times in five, though small ones can be far off."}, "notes": ["The gradients are for atoms at rest. Vzz is the tensor's principal value of largest size. A coupling is the size of eQVzz/h, for the isotope's tabulated quadrupole moment Q (Stone, IAEA, INDC(NDS)-0833, 2021). A site's number counts its element's sites in the structure's order.", "Spin–orbit coupling is left out, which can move the gradients at and beside Te. In our tests it moved some heavy elements' by next to nothing, and Bi's in Bi₂Se₃ by over half.", "The remaining notes are on the crystal's structure and ground state.", "The gap in r²SCAN is typically 20 to 30% too narrow, by our tests."], "structure": {"cell": {"a": 5.188, "c": 18.339}, "sites": [["K", "3a", 0, 0, 0], ["K", "3a", 0, 0, 0.2852], ["Ge", "3a", 0, 0, 0.4776], ["Te", "3a", 0, 0, 0.8069], ["O", "9b", 0.0065, 0.3999, 0.0821], ["O", "9b", 0.0633, 0.7301, 0.5351]], "relaxed_in": "r²SCAN", "starting_structure": "a calculated one, made by putting other elements into a structure from the Materials Project or the Crystallography Open Database and relaxing it with the learned potential PET-OMat"}, "values": {"sites": {"K1": {"Vzz_1e21_V_per_m2": -2.95, "asymmetry": 0.0, "Vzz_axis": "along c", "isotope": "39K", "quadrupole_coupling_size_MHz": 4.3, "highest_NQR_line_MHz": 2.15}, "K2": {"Vzz_1e21_V_per_m2": -3.26, "asymmetry": 0.0, "Vzz_axis": "along c", "isotope": "39K", "quadrupole_coupling_size_MHz": 4.75, "highest_NQR_line_MHz": 2.38}, "Ge": {"Vzz_1e21_V_per_m2": 0.55, "asymmetry": 0.0, "isotope": "73Ge", "quadrupole_coupling_size_MHz": 2.6, "highest_NQR_line_MHz": 0.434}, "Te": {"Vzz_1e21_V_per_m2": 1.51, "asymmetry": 0.0}, "O1": {"Vzz_1e21_V_per_m2": 10.9, "asymmetry": 0.67, "isotope": "17O", "quadrupole_coupling_size_MHz": 6.74, "highest_NQR_line_MHz": 1.88}, "O2": {"Vzz_1e21_V_per_m2": 10.6, "asymmetry": 0.73, "isotope": "17O", "quadrupole_coupling_size_MHz": 6.57, "highest_NQR_line_MHz": 1.82}}}, "ground_state": {"method": "r²SCAN", "program": "dft", "energy_above_hull_meV_per_atom": 0, "magnetic_order": "none"}, "run_times": {"this_property": ["r²SCAN single point with electric field gradients (10 atoms, 245 k-points): 16 s on 4 vCPUs (Intel Xeon)."]}}